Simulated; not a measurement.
{"material": "amorphous HfZnO₃ on GaN", "family": "amorphous insulators on GaN and silicon carbide", "design": {"channel": "GaN", "host": "Zn", "guest": "Hf", "share": 0.5, "nitrogen": 0}, "what": "one periodic stack of amorphous HfZnO₃ and GaN(0001), with two interfaces", "formula": "Ga120Hf24Zn24H18N120O81", "method": "Quenched from the melt with the learned potential PET-MAD, and partly relaxed in r²SCAN with the channel's inner planes held. The barriers use this stack's line-up, HSE06 edges for the channel, and dielectric-dependent PBE0 edges for the vibrating glass. The channel is two mirrored halves, whose backs are capped with hydrogen and face each other across a gap.", "check_against_measurements": {"summary": "Barriers for holes were compared with 18 photoemission values from three groups, mostly of simple oxides on GaN. A change of insulator within one group's values was 0.63 eV off, against 1.03 eV for predicting no change, but among the metal oxides alone it was hardly better than predicting no change. Barriers for electrons failed the same check (1.6 eV off, no better than no change), and oxynitrides, the interface's own dipole and the other properties are unchecked.", "properties": {"barrier for holes": {"bar": "missed, with an error in a change of 0.63 eV, where 0.5 was allowed and predicting no change gives 1.03", "least_change_taken_as_resolved": "0.65 eV"}}, "failed": {"barrier for electrons": "an error in a change of 1.63 eV, against a bar of 0.50 and 1.60 for predicting no change"}}, "known_limit": "Against 12 measured cases on GaN and SiC, ten of this method's conduction edges were within about 0.8 eV, as often high as low. MgO's was about 3 eV too low, and that of an oxide of Al and Ti 1.5 eV too high. So a change in the barrier for electrons between insulators was no better than predicting none.", "caveats": ["By our own rule, a cell is partly crystallised if its cations' strongest Bragg peak is over half a perfect crystal's. Glassy ones have 0.15 to 0.4 of it, and some lie between.", "The hybrid's gaps of these glasses can miss those of real films by about 2 eV either way. Silica's is 9.9 eV against a measured 8.9 (Afanas'ev and Stesmans, 2000), and MgO's barriers on GaN are 2.3 eV for holes and 0.1 for electrons, against a measured 1.2 and 2.8 (Supardan and colleagues, 2019)."], "against_photoemission": "This very pair wasn't compared. In the check's HfO₂ on GaN, the barrier for holes is 0.31 eV above the median of 2 series of measurements (whose values span 1.3 eV). In the check's ZnO on GaN, the barrier for holes is 0.71 eV below one group's measured value. This design may miss by another amount.", "quench_ps": 14.4, "partly_crystallised": false, "strongest_bragg_peak_of_the_cations": 0.297, "barriers_ev": {"electrons": 0.99, "holes": 0.866}, "r2scan_gap_at_one_k_point_ev": 2.394, "largest_force_left_ev_angstrom": 0.055, "structure_from_learned_potential": {"lattice_angstrom": [[9.567, 5.524, 0.0], [-9.567, 5.524, 0.0], [0.0, 0.0, 46.621]], "sites_fractional": [["Ga", 0.9956, 0.5001, 0.6047], ["Ga", 0.1593, 0.8326, 0.6009], ["Ga", 0.9999, 0.0009, 0.6023], ["Ga", 0.1654, 0.3308, 0.6011], ["Ga", 0.3292, 0.6633, 0.6001], ["Ga", 0.3307, 0.1663, 0.6002], ["Ga", 0.4993, 0.5049, 0.6029], ["Ga", 0.6667, 0.8344, 0.6009], ["Ga", 0.4953, 0.9961, 0.5986], ["Ga", 0.6649, 0.335, 0.6015], ["Ga", 0.8277, 0.6661, 0.6016], ["Ga", 0.8296, 0.1638, 0.605], ["N", 0.1607, 0.6638, 0.5883], ["N", 0.3286, 0.9986, 0.5869], ["N", 0.164, 0.1651, 0.5873], ["N", 0.3309, 0.4975, 0.5875], ["N", 0.4977, 0.8297, 0.5871], ["N", 0.4986, 0.3368, 0.5886], ["N", 0.6638, 0.6667, 0.5875], ["N", 0.8344, 0.0034, 0.5886], ["N", 0.6662, 0.1671, 0.5888], ["N", 0.8318, 0.5008, 0.5884], ["N", 0.9932, 0.8327, 0.5879], ["N", 0.9962, 0.3322, 0.5903], ["Ga", 0.1652, 0.6657, 0.5464], ["Ga", 0.3323, 0.9996, 0.5455], ["Ga", 0.166, 0.1662, 0.5458], ["Ga", 0.3335, 0.4995, 0.546], ["Ga", 0.4999, 0.8323, 0.5455], ["Ga", 0.5001, 0.3345, 0.5464], ["Ga", 0.6662, 0.6664, 0.546], ["Ga", 0.834, 0.0012, 0.5466], ["Ga", 0.6679, 0.1674, 0.5464], ["Ga", 0.8339, 0.5005, 0.5465], ["Ga", 0.9988, 0.8334, 0.5461], ["Ga", 0.999, 0.3333, 0.5473], ["N", 0.0, 0.5, 0.5324], ["N", 0.1667, 0.8333, 0.5324], ["N", 0.0, 0.0, 0.5324], ["N", 0.1667, 0.3333, 0.5324], ["N", 0.3333, 0.6667, 0.5324], ["N", 0.3333, 0.1667, 0.5324], ["N", 0.5, 0.5, 0.5324], ["N", 0.6667, 0.8333, 0.5324], ["N", 0.5, 0.0, 0.5324], ["N", 0.6667, 0.3333, 0.5324], ["N", 0.8333, 0.6667, 0.5324], ["N", 0.8333, 0.1667, 0.5324], ["Ga", 0.0, 0.5, 0.4904], ["Ga", 0.1667, 0.8333, 0.4904], ["Ga", 0.0, 0.0, 0.4904], ["Ga", 0.1667, 0.3333, 0.4904], ["Ga", 0.3333, 0.6667, 0.4904], ["Ga", 0.3333, 0.1667, 0.4904], ["Ga", 0.5, 0.5, 0.4904], ["Ga", 0.6667, 0.8333, 0.4904], ["Ga", 0.5, 0.0, 0.4904], ["Ga", 0.6667, 0.3333, 0.4904], ["Ga", 0.8333, 0.6667, 0.4904], ["Ga", 0.8333, 0.1667, 0.4904], ["N", 0.1667, 0.6667, 0.4767], ["N", 0.3333, 1.0, 0.4767], ["N", 0.1667, 0.1667, 0.4767], ["N", 0.3333, 0.5, 0.4767], ["N", 0.5, 0.8333, 0.4767], ["N", 0.5, 0.3333, 0.4767], ["N", 0.6667, 0.6667, 0.4767], ["N", 0.8333, 1.0, 0.4767], ["N", 0.6667, 0.1667, 0.4767], ["N", 0.8333, 0.5, 0.4767], ["N", 0.0, 0.8333, 0.4767], ["N", 1.0, 0.3333, 0.4767], ["Ga", 0.1667, 0.6667, 0.4347], ["Ga", 0.3333, 1.0, 0.4347], ["Ga", 0.1667, 0.1667, 0.4347], ["Ga", 0.3333, 0.5, 0.4347], ["Ga", 0.5, 0.8333, 0.4347], ["Ga", 0.5, 0.3333, 0.4347], ["Ga", 0.6667, 0.6667, 0.4347], ["Ga", 0.8333, 1.0, 0.4347], ["Ga", 0.6667, 0.1667, 0.4347], ["Ga", 0.8333, 0.5, 0.4347], ["Ga", 0.0, 0.8333, 0.4347], ["Ga", 1.0, 0.3333, 0.4347], ["N", 0.0, 0.5, 0.421], ["N", 0.1667, 0.8333, 0.421], ["N", 0.0, 0.0, 0.421], ["N", 0.1667, 0.3333, 0.421], ["N", 0.3333, 0.6667, 0.421], ["N", 0.3333, 0.1667, 0.421], ["N", 0.5, 0.5, 0.421], ["N", 0.6667, 0.8333, 0.421], ["N", 0.5, 0.0, 0.421], ["N", 0.6667, 0.3333, 0.421], ["N", 0.8333, 0.6667, 0.421], ["N", 0.8333, 0.1667, 0.421], ["Ga", 0.0, 0.5, 0.379], ["Ga", 0.1667, 0.8333, 0.379], ["Ga", 0.0, 0.0, 0.379], ["Ga", 0.1667, 0.3333, 0.379], ["Ga", 0.3333, 0.6667, 0.379], ["Ga", 0.3333, 0.1667, 0.379], ["Ga", 0.5, 0.5, 0.379], ["Ga", 0.6667, 0.8333, 0.379], ["Ga", 0.5, 0.0, 0.379], ["Ga", 0.6667, 0.3333, 0.379], ["Ga", 0.8333, 0.6667, 0.379], ["Ga", 0.8333, 0.1667, 0.379], ["N", 0.1667, 0.6667, 0.3653], ["N", 0.3333, 1.0, 0.3653], ["N", 0.1667, 0.1667, 0.3653], ["N", 0.3333, 0.5, 0.3653], ["N", 0.5, 0.8333, 0.3653], ["N", 0.5, 0.3333, 0.3653], ["N", 0.6667, 0.6667, 0.3653], ["N", 0.8333, 1.0, 0.3653], ["N", 0.6667, 0.1667, 0.3653], ["N", 0.8333, 0.5, 0.3653], ["N", 0.0, 0.8333, 0.3653], ["N", 1.0, 0.3333, 0.3653], ["H", 0.3333, 1.0, 0.3434], ["H", 0.1667, 0.1667, 0.3434], ["H", 0.3333, 0.5, 0.3434], ["H", 0.5, 0.8333, 0.3434], ["H", 0.6667, 0.6667, 0.3434], ["H", 0.6667, 0.1667, 0.3434], ["H", 0.8333, 0.5, 0.3434], ["H", 0.0, 0.8333, 0.3434], ["H", 1.0, 0.3333, 0.3434], ["Ga", 0.0041, 0.5017, 0.9996], ["Ga", 0.1694, 0.8333, 0.9992], ["Ga", 0.0003, 0.9999, 0.9999], ["Ga", 0.17, 0.332, 0.9998], ["Ga", 0.3348, 0.6651, 0.0007], ["Ga", 0.3347, 0.1661, 0.0013], ["Ga", 0.5023, 0.4964, 0.0005], ["Ga", 0.6705, 0.8332, 0.0011], ["Ga", 0.4978, 0.9988, 0.9986], ["Ga", 0.668, 0.3328, 0.0013], ["Ga", 0.8362, 0.6652, 0.0001], ["Ga", 0.8348, 0.1671, 0.0017], ["N", 0.1704, 0.6686, 0.014], ["N", 0.333, 0.9986, 0.0138], ["N", 0.1662, 0.1649, 0.0139], ["N", 0.3355, 0.4973, 0.0139], ["N", 0.5022, 0.8342, 0.0131], ["N", 0.5013, 0.3318, 0.0146], ["N", 0.6689, 0.664, 0.014], ["N", 0.8346, 0.9997, 0.0145], ["N", 0.6657, 0.1645, 0.0138], ["N", 0.8367, 0.4999, 0.0138], ["N", 0.0017, 0.8334, 0.013], ["N", 0.0044, 0.3352, 0.0136], ["Ga", 0.1672, 0.6672, 0.0556], ["Ga", 0.3334, 0.9994, 0.0555], ["Ga", 0.1664, 0.1665, 0.0557], ["Ga", 0.3336, 0.4994, 0.0557], ["Ga", 0.5003, 0.8339, 0.0553], ["Ga", 0.5002, 0.3333, 0.0561], ["Ga", 0.667, 0.666, 0.0558], ["Ga", 0.8337, 0.9998, 0.056], ["Ga", 0.666, 0.1659, 0.0556], ["Ga", 0.8342, 0.5002, 0.0557], ["Ga", 0.0006, 0.8335, 0.0553], ["Ga", 0.0011, 0.3342, 0.0555], ["N", 0.0, 0.5, 0.0694], ["N", 0.1667, 0.8333, 0.0694], ["N", 0.0, 0.0, 0.0694], ["N", 0.1667, 0.3333, 0.0694], ["N", 0.3333, 0.6667, 0.0694], ["N", 0.3333, 0.1667, 0.0694], ["N", 0.5, 0.5, 0.0694], ["N", 0.6667, 0.8333, 0.0694], ["N", 0.5, 0.0, 0.0694], ["N", 0.6667, 0.3333, 0.0694], ["N", 0.8333, 0.6667, 0.0694], ["N", 0.8333, 0.1667, 0.0694], ["Ga", 0.0, 0.5, 0.1114], ["Ga", 0.1667, 0.8333, 0.1114], ["Ga", 0.0, 0.0, 0.1114], ["Ga", 0.1667, 0.3333, 0.1114], ["Ga", 0.3333, 0.6667, 0.1114], ["Ga", 0.3333, 0.1667, 0.1114], ["Ga", 0.5, 0.5, 0.1114], ["Ga", 0.6667, 0.8333, 0.1114], ["Ga", 0.5, 0.0, 0.1114], ["Ga", 0.6667, 0.3333, 0.1114], ["Ga", 0.8333, 0.6667, 0.1114], ["Ga", 0.8333, 0.1667, 0.1114], ["N", 0.1667, 0.6667, 0.1251], ["N", 0.3333, 1.0, 0.1251], ["N", 0.1667, 0.1667, 0.1251], ["N", 0.3333, 0.5, 0.1251], ["N", 0.5, 0.8333, 0.1251], ["N", 0.5, 0.3333, 0.1251], ["N", 0.6667, 0.6667, 0.1251], ["N", 0.8333, 1.0, 0.1251], ["N", 0.6667, 0.1667, 0.1251], ["N", 0.8333, 0.5, 0.1251], ["N", 0.0, 0.8333, 0.1251], ["N", 1.0, 0.3333, 0.1251], ["Ga", 0.1667, 0.6667, 0.1671], ["Ga", 0.3333, 1.0, 0.1671], ["Ga", 0.1667, 0.1667, 0.1671], ["Ga", 0.3333, 0.5, 0.1671], ["Ga", 0.5, 0.8333, 0.1671], ["Ga", 0.5, 0.3333, 0.1671], ["Ga", 0.6667, 0.6667, 0.1671], ["Ga", 0.8333, 1.0, 0.1671], ["Ga", 0.6667, 0.1667, 0.1671], ["Ga", 0.8333, 0.5, 0.1671], ["Ga", 0.0, 0.8333, 0.1671], ["Ga", 1.0, 0.3333, 0.1671], ["N", 0.0, 0.5, 0.1809], ["N", 0.1667, 0.8333, 0.1809], ["N", 0.0, 0.0, 0.1809], ["N", 0.1667, 0.3333, 0.1809], ["N", 0.3333, 0.6667, 0.1809], ["N", 0.3333, 0.1667, 0.1809], ["N", 0.5, 0.5, 0.1809], ["N", 0.6667, 0.8333, 0.1809], ["N", 0.5, 0.0, 0.1809], ["N", 0.6667, 0.3333, 0.1809], ["N", 0.8333, 0.6667, 0.1809], ["N", 0.8333, 0.1667, 0.1809], ["Ga", 0.0, 0.5, 0.2228], ["Ga", 0.1667, 0.8333, 0.2228], ["Ga", 0.0, 0.0, 0.2228], ["Ga", 0.1667, 0.3333, 0.2228], ["Ga", 0.3333, 0.6667, 0.2228], ["Ga", 0.3333, 0.1667, 0.2228], ["Ga", 0.5, 0.5, 0.2228], ["Ga", 0.6667, 0.8333, 0.2228], ["Ga", 0.5, 0.0, 0.2228], ["Ga", 0.6667, 0.3333, 0.2228], ["Ga", 0.8333, 0.6667, 0.2228], ["Ga", 0.8333, 0.1667, 0.2228], ["N", 0.1667, 0.6667, 0.2366], ["N", 0.3333, 1.0, 0.2366], ["N", 0.1667, 0.1667, 0.2366], ["N", 0.3333, 0.5, 0.2366], ["N", 0.5, 0.8333, 0.2366], ["N", 0.5, 0.3333, 0.2366], ["N", 0.6667, 0.6667, 0.2366], ["N", 0.8333, 1.0, 0.2366], ["N", 0.6667, 0.1667, 0.2366], ["N", 0.8333, 0.5, 0.2366], ["N", 0.0, 0.8333, 0.2366], ["N", 1.0, 0.3333, 0.2366], ["H", 0.3333, 1.0, 0.2584], ["H", 0.1667, 0.1667, 0.2584], ["H", 0.3333, 0.5, 0.2584], ["H", 0.5, 0.8333, 0.2584], ["H", 0.6667, 0.6667, 0.2584], ["H", 0.6667, 0.1667, 0.2584], ["H", 0.8333, 0.5, 0.2584], ["H", 0.0, 0.8333, 0.2584], ["H", 1.0, 0.3333, 0.2584], ["Zn", 0.1058, 0.2986, 0.7209], ["O", 0.839, 0.3851, 0.6986], ["O", 0.1557, 0.5542, 0.8068], ["Hf", 0.6883, 0.4871, 0.9342], ["O", 0.9631, 0.6664, 0.6915], ["O", 0.333, 0.1668, 0.6399], ["O", 0.2148, 0.0344, 0.6972], ["O", 0.4783, 0.9825, 0.6378], ["O", 0.5284, 0.79, 0.9051], ["Zn", 0.9946, 0.821, 0.6612], ["O", 0.169, 0.807, 0.7933], ["O", 0.4975, 0.281, 0.7237], ["Zn", 0.2074, 0.4325, 0.8335], ["Zn", 0.1296, 0.9361, 0.8144], ["Zn", 0.9818, 0.2519, 0.7776], ["Hf", 0.8082, 0.7784, 0.8402], ["O", 0.1802, 0.3516, 0.794], ["O", 0.656, 0.338, 0.6417], ["O", 0.3537, 0.5783, 0.8589], ["Hf", 0.8795, 0.352, 0.8885], ["Hf", 0.1112, 0.6224, 0.7019], ["Zn", 0.3082, 0.8187, 0.6514], ["Zn", 0.6279, 0.0018, 0.6635], ["O", 0.676, 0.6581, 0.9166], ["O", 0.7055, 0.1756, 0.9069], ["O", 0.332, 0.1735, 0.9619], ["Zn", 0.027, 0.7241, 0.7643], ["O", 0.9768, 0.4833, 0.8564], ["O", 0.3131, 0.6513, 0.6398], ["O", 0.6707, 0.3391, 0.9616], ["O", 0.2327, 0.7741, 0.8555], ["O", 0.4801, 0.9438, 0.8747], ["O", 0.0261, 0.1767, 0.6878], ["Hf", 0.3325, 0.2957, 0.931], ["O", 0.9783, 0.0029, 0.9601], ["O", 0.5013, 0.5481, 0.6421], ["O", 0.293, 0.4281, 0.7408], ["Zn", 0.6651, 0.1674, 0.9468], ["O", 0.3635, 0.495, 0.9145], ["Hf", 0.3178, 0.5008, 0.6642], ["O", 0.7281, 0.9124, 0.8512], ["O", 0.9869, 0.8064, 0.9127], ["O", 0.0243, 0.01, 0.6424], ["O", 0.1726, 0.8388, 0.9591], ["O", 0.0153, 0.3458, 0.9139], ["O", 0.0315, 0.1292, 0.7503], ["O", 0.9669, 0.8566, 0.7479], ["Hf", 0.8743, 0.9446, 0.7711], ["O", 0.2787, 0.107, 0.7644], ["Zn", 0.8297, 0.6991, 0.7196], ["Hf", 0.9124, 0.0951, 0.8374], ["O", 0.7646, 0.7693, 0.7977], ["Hf", 0.4793, 0.5014, 0.8771], ["O", 0.9584, 0.4792, 0.6443], ["Zn", 0.1316, 0.0297, 0.7332], ["O", 0.7027, 0.9412, 0.7543], ["O", 0.9605, 0.7382, 0.8308], ["O", 0.4626, 0.6177, 0.6959], ["Zn", 0.6594, 0.0738, 0.7751], ["O", 0.622, 0.6599, 0.7392], ["O", 0.8112, 0.6588, 0.6417], ["O", 0.8393, 0.5779, 0.7545], ["Zn", 0.355, 0.88, 0.7749], ["Zn", 0.9615, 0.319, 0.6669], ["O", 0.1403, 0.4655, 0.6885], ["O", 0.851, 0.4959, 0.9124], ["Hf", 0.3445, 0.7279, 0.8817], ["O", 0.5095, 0.4879, 0.9601], ["O", 0.032, 0.5325, 0.961], ["Zn", 0.362, 0.9806, 0.7067], ["Hf", 0.7988, 0.4943, 0.6666], ["Zn", 0.652, 0.2413, 0.7121], ["Hf", 0.9817, 0.1701, 0.9363], ["Zn", 0.8637, 0.4223, 0.7438], ["O", 0.1701, 0.3205, 0.9592], ["O", 0.8193, 0.1752, 0.8621], ["O", 0.4942, 0.066, 0.7903], ["O", 0.6555, 0.606, 0.8549], ["O", 0.3979, 0.7072, 0.7651], ["O", 0.3111, 0.0934, 0.9033], ["Zn", 0.4922, 0.1643, 0.6539], ["Hf", 0.85, 0.8362, 0.9331], ["O", 0.8218, 0.1478, 0.646], ["O", 0.49, 0.0144, 0.9592], ["O", 0.017, 0.0244, 0.8039], ["O", 0.4519, 0.9345, 0.7373], ["O", 0.5207, 0.3799, 0.9088], ["Zn", 0.3266, 0.0115, 0.9405], ["Hf", 0.5393, 0.8059, 0.731], ["O", 0.2826, 0.7869, 0.6918], ["O", 0.6856, 0.8501, 0.6399], ["O", 0.1355, 0.6452, 0.7435], ["O", 0.9788, 0.9752, 0.8592], ["Hf", 0.6766, 0.9972, 0.8862], ["O", 0.6778, 0.8084, 0.9618], ["Zn", 0.3679, 0.0222, 0.8693], ["O", 0.3564, 0.3225, 0.8617], ["Hf", 0.042, 0.6802, 0.9326], ["O", 0.186, 0.3265, 0.6408], ["O", 0.2575, 0.0508, 0.8428], ["O", 0.1939, 0.6623, 0.9115], ["Hf", 0.4764, 0.4565, 0.7225], ["O", 0.8376, 0.1747, 0.9623], ["O", 0.3303, 0.3449, 0.6887], ["Hf", 0.0802, 0.6497, 0.8315], ["Zn", 0.6827, 0.5967, 0.7743], ["Zn", 0.1742, 0.4985, 0.9395], ["O", 0.8343, 0.1061, 0.7976], ["O", 0.8505, 0.8332, 0.6868], ["Hf", 0.4927, 0.2219, 0.7651], ["O", 0.5247, 0.4106, 0.773], ["O", 0.5425, 0.0976, 0.6868], ["O", 0.016, 0.3818, 0.7487], ["O", 0.0965, 0.2478, 0.8507], ["Hf", 0.5096, 0.666, 0.9391], ["Hf", 0.2188, 0.5314, 0.767], ["Hf", 0.1815, 0.1352, 0.8706], ["O", 0.8327, 0.9961, 0.9131], ["Hf", 0.1922, 0.1633, 0.6684], ["O", 0.6346, 0.8779, 0.6924], ["Hf", 0.6511, 0.7086, 0.6708], ["Zn", 0.8723, 0.0088, 0.668], ["O", 0.3464, 0.6448, 0.9616], ["Zn", 0.2009, 0.2042, 0.7816], ["O", 0.6642, 0.5371, 0.692], ["O", 0.8466, 0.6638, 0.9593], ["O", 0.693, 0.2472, 0.754], ["O", 0.1457, 0.1892, 0.9112], ["O", 0.1458, 0.8243, 0.6399]]}, "structure_after_r2scan": {"lattice_angstrom": [[9.567, 5.524, 0.0], [-9.567, 5.524, 0.0], [0.0, 0.0, 46.621]], "sites_fractional": [["Ga", 0.9966, 0.4994, 0.6045], ["Ga", 0.1601, 0.8326, 0.6007], ["Ga", 0.0004, 0.0008, 0.6028], ["Ga", 0.1667, 0.3307, 0.6011], ["Ga", 0.3302, 0.6635, 0.5999], ["Ga", 0.3315, 0.166, 0.6002], ["Ga", 0.5004, 0.505, 0.6025], ["Ga", 0.6683, 0.8345, 0.6007], ["Ga", 0.497, 0.9962, 0.5993], ["Ga", 0.6657, 0.3346, 0.6014], ["Ga", 0.8287, 0.6655, 0.6016], ["Ga", 0.8306, 0.1634, 0.6053], ["N", 0.1615, 0.6639, 0.5882], ["N", 0.3304, 0.9985, 0.587], ["N", 0.1648, 0.1646, 0.5874], ["N", 0.3318, 0.4977, 0.5874], ["N", 0.4991, 0.8302, 0.5873], ["N", 0.4993, 0.3365, 0.5885], ["N", 0.6653, 0.6668, 0.5873], ["N", 0.8358, 0.0039, 0.5885], ["N", 0.6672, 0.1667, 0.5889], ["N", 0.8328, 0.5003, 0.5883], ["N", 0.9939, 0.833, 0.5879], ["N", 0.9972, 0.3317, 0.5903], ["Ga", 0.1651, 0.6657, 0.5464], ["Ga", 0.3327, 0.9997, 0.5456], ["Ga", 0.166, 0.1661, 0.5459], ["Ga", 0.3335, 0.4995, 0.5459], ["Ga", 0.5001, 0.8326, 0.5457], ["Ga", 0.5002, 0.3345, 0.5464], ["Ga", 0.6665, 0.6665, 0.546], ["Ga", 0.8344, 0.0015, 0.5467], ["Ga", 0.6679, 0.1672, 0.5466], ["Ga", 0.834, 0.5005, 0.5465], ["Ga", 0.9988, 0.8335, 0.5462], ["Ga", 0.999, 0.3331, 0.5474], ["N", 0.0, 0.5, 0.5324], ["N", 0.1667, 0.8333, 0.5324], ["N", 0.0, 0.0, 0.5324], ["N", 0.1667, 0.3333, 0.5324], ["N", 0.3333, 0.6667, 0.5324], ["N", 0.3333, 0.1667, 0.5324], ["N", 0.5, 0.5, 0.5324], ["N", 0.6667, 0.8333, 0.5324], ["N", 0.5, 0.0, 0.5324], ["N", 0.6667, 0.3333, 0.5324], ["N", 0.8333, 0.6667, 0.5324], ["N", 0.8333, 0.1667, 0.5324], ["Ga", 0.0, 0.5, 0.4904], ["Ga", 0.1667, 0.8333, 0.4904], ["Ga", 0.0, 0.0, 0.4904], ["Ga", 0.1667, 0.3333, 0.4904], ["Ga", 0.3333, 0.6667, 0.4904], ["Ga", 0.3333, 0.1667, 0.4904], ["Ga", 0.5, 0.5, 0.4904], ["Ga", 0.6667, 0.8333, 0.4904], ["Ga", 0.5, 0.0, 0.4904], ["Ga", 0.6667, 0.3333, 0.4904], ["Ga", 0.8333, 0.6667, 0.4904], ["Ga", 0.8333, 0.1667, 0.4904], ["N", 0.1667, 0.6667, 0.4767], ["N", 0.3333, 1.0, 0.4767], ["N", 0.1667, 0.1667, 0.4767], ["N", 0.3333, 0.5, 0.4767], ["N", 0.5, 0.8333, 0.4767], ["N", 0.5, 0.3333, 0.4767], ["N", 0.6667, 0.6667, 0.4767], ["N", 0.8333, 1.0, 0.4767], ["N", 0.6667, 0.1667, 0.4767], ["N", 0.8333, 0.5, 0.4767], ["N", 0.0, 0.8333, 0.4767], ["N", 1.0, 0.3333, 0.4767], ["Ga", 0.1667, 0.6667, 0.4347], ["Ga", 0.3333, 1.0, 0.4347], ["Ga", 0.1667, 0.1667, 0.4347], ["Ga", 0.3333, 0.5, 0.4347], ["Ga", 0.5, 0.8333, 0.4347], ["Ga", 0.5, 0.3333, 0.4347], ["Ga", 0.6667, 0.6667, 0.4347], ["Ga", 0.8333, 1.0, 0.4347], ["Ga", 0.6667, 0.1667, 0.4347], ["Ga", 0.8333, 0.5, 0.4347], ["Ga", 0.0, 0.8333, 0.4347], ["Ga", 1.0, 0.3333, 0.4347], ["N", 0.0, 0.5, 0.421], ["N", 0.1667, 0.8333, 0.421], ["N", 0.0, 0.0, 0.421], ["N", 0.1667, 0.3333, 0.421], ["N", 0.3333, 0.6667, 0.421], ["N", 0.3333, 0.1667, 0.421], ["N", 0.5, 0.5, 0.421], ["N", 0.6667, 0.8333, 0.421], ["N", 0.5, 0.0, 0.421], ["N", 0.6667, 0.3333, 0.421], ["N", 0.8333, 0.6667, 0.421], ["N", 0.8333, 0.1667, 0.421], ["Ga", 0.0, 0.5, 0.379], ["Ga", 0.1667, 0.8333, 0.379], ["Ga", 0.0, 0.0, 0.379], ["Ga", 0.1667, 0.3333, 0.379], ["Ga", 0.3333, 0.6667, 0.379], ["Ga", 0.3333, 0.1667, 0.379], ["Ga", 0.5, 0.5, 0.379], ["Ga", 0.6667, 0.8333, 0.379], ["Ga", 0.5, 0.0, 0.379], ["Ga", 0.6667, 0.3333, 0.379], ["Ga", 0.8333, 0.6667, 0.379], ["Ga", 0.8333, 0.1667, 0.379], ["N", 0.1667, 0.6667, 0.3653], ["N", 0.3333, 1.0, 0.3653], ["N", 0.1667, 0.1667, 0.3653], ["N", 0.3333, 0.5, 0.3653], ["N", 0.5, 0.8333, 0.3653], ["N", 0.5, 0.3333, 0.3653], ["N", 0.6667, 0.6667, 0.3653], ["N", 0.8333, 1.0, 0.3653], ["N", 0.6667, 0.1667, 0.3653], ["N", 0.8333, 0.5, 0.3653], ["N", 0.0, 0.8333, 0.3653], ["N", 1.0, 0.3333, 0.3653], ["H", 0.3333, 1.0, 0.3434], ["H", 0.1667, 0.1667, 0.3434], ["H", 0.3333, 0.5, 0.3434], ["H", 0.5, 0.8333, 0.3434], ["H", 0.6667, 0.6667, 0.3434], ["H", 0.6667, 0.1667, 0.3434], ["H", 0.8333, 0.5, 0.3434], ["H", 0.0, 0.8333, 0.3434], ["H", 1.0, 0.3333, 0.3434], ["Ga", 0.0038, 0.5032, 0.9994], ["Ga", 0.1696, 0.8344, 0.9986], ["Ga", 0.001, 0.0009, 0.9997], ["Ga", 0.1694, 0.3343, 0.0006], ["Ga", 0.3348, 0.6666, 0.0009], ["Ga", 0.3351, 0.1664, 0.0004], ["Ga", 0.5021, 0.4986, 0.0015], ["Ga", 0.6712, 0.8348, 0.0014], ["Ga", 0.4979, 0.0002, 0.998], ["Ga", 0.6681, 0.3334, 0.001], ["Ga", 0.8359, 0.6659, 0.0002], ["Ga", 0.836, 0.1682, 0.0008], ["N", 0.1701, 0.6698, 0.0138], ["N", 0.3332, 0.9996, 0.0135], ["N", 0.1674, 0.1664, 0.0136], ["N", 0.3353, 0.4991, 0.0144], ["N", 0.5028, 0.8358, 0.0131], ["N", 0.5012, 0.3322, 0.0144], ["N", 0.6695, 0.6656, 0.0143], ["N", 0.8361, 0.0017, 0.0143], ["N", 0.6669, 0.1654, 0.0134], ["N", 0.8364, 0.5005, 0.0138], ["N", 0.0021, 0.8343, 0.0129], ["N", 0.0037, 0.3365, 0.0135], ["Ga", 0.167, 0.6675, 0.0555], ["Ga", 0.3333, 0.9996, 0.0553], ["Ga", 0.1667, 0.1665, 0.0555], ["Ga", 0.3334, 0.4998, 0.056], ["Ga", 0.5003, 0.8343, 0.0553], ["Ga", 0.5, 0.333, 0.056], ["Ga", 0.6673, 0.6664, 0.0559], ["Ga", 0.834, 0.0004, 0.0559], ["Ga", 0.6662, 0.1659, 0.0554], ["Ga", 0.834, 0.5002, 0.0556], ["Ga", 0.0007, 0.8336, 0.0551], ["Ga", 0.0007, 0.3342, 0.0555], ["N", 0.0, 0.5, 0.0694], ["N", 0.1667, 0.8333, 0.0694], ["N", 0.0, 0.0, 0.0694], ["N", 0.1667, 0.3333, 0.0694], ["N", 0.3333, 0.6667, 0.0694], ["N", 0.3333, 0.1667, 0.0694], ["N", 0.5, 0.5, 0.0694], ["N", 0.6667, 0.8333, 0.0694], ["N", 0.5, 0.0, 0.0694], ["N", 0.6667, 0.3333, 0.0694], ["N", 0.8333, 0.6667, 0.0694], ["N", 0.8333, 0.1667, 0.0694], ["Ga", 0.0, 0.5, 0.1114], ["Ga", 0.1667, 0.8333, 0.1114], ["Ga", 0.0, 0.0, 0.1114], ["Ga", 0.1667, 0.3333, 0.1114], ["Ga", 0.3333, 0.6667, 0.1114], ["Ga", 0.3333, 0.1667, 0.1114], ["Ga", 0.5, 0.5, 0.1114], ["Ga", 0.6667, 0.8333, 0.1114], ["Ga", 0.5, 0.0, 0.1114], ["Ga", 0.6667, 0.3333, 0.1114], ["Ga", 0.8333, 0.6667, 0.1114], ["Ga", 0.8333, 0.1667, 0.1114], ["N", 0.1667, 0.6667, 0.1251], ["N", 0.3333, 1.0, 0.1251], ["N", 0.1667, 0.1667, 0.1251], ["N", 0.3333, 0.5, 0.1251], ["N", 0.5, 0.8333, 0.1251], ["N", 0.5, 0.3333, 0.1251], ["N", 0.6667, 0.6667, 0.1251], ["N", 0.8333, 1.0, 0.1251], ["N", 0.6667, 0.1667, 0.1251], ["N", 0.8333, 0.5, 0.1251], ["N", 0.0, 0.8333, 0.1251], ["N", 1.0, 0.3333, 0.1251], ["Ga", 0.1667, 0.6667, 0.1671], ["Ga", 0.3333, 1.0, 0.1671], ["Ga", 0.1667, 0.1667, 0.1671], ["Ga", 0.3333, 0.5, 0.1671], ["Ga", 0.5, 0.8333, 0.1671], ["Ga", 0.5, 0.3333, 0.1671], ["Ga", 0.6667, 0.6667, 0.1671], ["Ga", 0.8333, 1.0, 0.1671], ["Ga", 0.6667, 0.1667, 0.1671], ["Ga", 0.8333, 0.5, 0.1671], ["Ga", 0.0, 0.8333, 0.1671], ["Ga", 1.0, 0.3333, 0.1671], ["N", 0.0, 0.5, 0.1809], ["N", 0.1667, 0.8333, 0.1809], ["N", 0.0, 0.0, 0.1809], ["N", 0.1667, 0.3333, 0.1809], ["N", 0.3333, 0.6667, 0.1809], ["N", 0.3333, 0.1667, 0.1809], ["N", 0.5, 0.5, 0.1809], ["N", 0.6667, 0.8333, 0.1809], ["N", 0.5, 0.0, 0.1809], ["N", 0.6667, 0.3333, 0.1809], ["N", 0.8333, 0.6667, 0.1809], ["N", 0.8333, 0.1667, 0.1809], ["Ga", 0.0, 0.5, 0.2228], ["Ga", 0.1667, 0.8333, 0.2228], ["Ga", 0.0, 0.0, 0.2228], ["Ga", 0.1667, 0.3333, 0.2228], ["Ga", 0.3333, 0.6667, 0.2228], ["Ga", 0.3333, 0.1667, 0.2228], ["Ga", 0.5, 0.5, 0.2228], ["Ga", 0.6667, 0.8333, 0.2228], ["Ga", 0.5, 0.0, 0.2228], ["Ga", 0.6667, 0.3333, 0.2228], ["Ga", 0.8333, 0.6667, 0.2228], ["Ga", 0.8333, 0.1667, 0.2228], ["N", 0.1667, 0.6667, 0.2366], ["N", 0.3333, 1.0, 0.2366], ["N", 0.1667, 0.1667, 0.2366], ["N", 0.3333, 0.5, 0.2366], ["N", 0.5, 0.8333, 0.2366], ["N", 0.5, 0.3333, 0.2366], ["N", 0.6667, 0.6667, 0.2366], ["N", 0.8333, 1.0, 0.2366], ["N", 0.6667, 0.1667, 0.2366], ["N", 0.8333, 0.5, 0.2366], ["N", 0.0, 0.8333, 0.2366], ["N", 1.0, 0.3333, 0.2366], ["H", 0.3333, 1.0, 0.2584], ["H", 0.1667, 0.1667, 0.2584], ["H", 0.3333, 0.5, 0.2584], ["H", 0.5, 0.8333, 0.2584], ["H", 0.6667, 0.6667, 0.2584], ["H", 0.6667, 0.1667, 0.2584], ["H", 0.8333, 0.5, 0.2584], ["H", 0.0, 0.8333, 0.2584], ["H", 1.0, 0.3333, 0.2584], ["Zn", 0.1061, 0.29, 0.7224], ["O", 0.8409, 0.3838, 0.6989], ["O", 0.1624, 0.5454, 0.8072], ["Hf", 0.6929, 0.4881, 0.9341], ["O", 0.9644, 0.6635, 0.6911], ["O", 0.3322, 0.1641, 0.6398], ["O", 0.2233, 0.0398, 0.6981], ["O", 0.4818, 0.9844, 0.6387], ["O", 0.5328, 0.8019, 0.9068], ["Zn", 0.9963, 0.8195, 0.6616], ["O", 0.1758, 0.7973, 0.7931], ["O", 0.5174, 0.3042, 0.7309], ["Zn", 0.2199, 0.4265, 0.8338], ["Zn", 0.1341, 0.9259, 0.814], ["Zn", 0.9976, 0.2467, 0.7789], ["Hf", 0.8168, 0.7726, 0.8409], ["O", 0.1969, 0.3492, 0.794], ["O", 0.6575, 0.3367, 0.6414], ["O", 0.3668, 0.5782, 0.8584], ["Hf", 0.8802, 0.3479, 0.8879], ["Hf", 0.1106, 0.6178, 0.7021], ["Zn", 0.3086, 0.8191, 0.6515], ["Zn", 0.6309, 0.01, 0.6655], ["O", 0.6728, 0.6573, 0.9172], ["O", 0.7032, 0.1728, 0.9055], ["O", 0.3346, 0.1746, 0.9608], ["Zn", 0.0325, 0.7177, 0.7645], ["O", 0.9756, 0.4789, 0.856], ["O", 0.3142, 0.6519, 0.6395], ["O", 0.6719, 0.3398, 0.9614], ["O", 0.2372, 0.7669, 0.8555], ["O", 0.4915, 0.9307, 0.8686], ["O", 0.0296, 0.1783, 0.688], ["Hf", 0.3367, 0.3182, 0.9351], ["O", 0.9823, 0.0034, 0.9599], ["O", 0.5029, 0.5488, 0.6414], ["O", 0.3002, 0.4276, 0.7399], ["Zn", 0.6684, 0.1674, 0.9458], ["O", 0.369, 0.5084, 0.9138], ["Hf", 0.3201, 0.5025, 0.6637], ["O", 0.7436, 0.9095, 0.8521], ["O", 0.9802, 0.7991, 0.9124], ["O", 0.0246, 0.0106, 0.6429], ["O", 0.1721, 0.839, 0.9586], ["O", 0.0181, 0.3435, 0.9131], ["O", 0.0422, 0.1249, 0.7511], ["O", 0.9768, 0.8527, 0.748], ["Hf", 0.8824, 0.9374, 0.7717], ["O", 0.2948, 0.1057, 0.7664], ["Zn", 0.8336, 0.6941, 0.7204], ["Hf", 0.9295, 0.0922, 0.8384], ["O", 0.7737, 0.7645, 0.7984], ["Hf", 0.4871, 0.4977, 0.8776], ["O", 0.9602, 0.4776, 0.6441], ["Zn", 0.1475, 0.0309, 0.7354], ["O", 0.7112, 0.9337, 0.7547], ["O", 0.9696, 0.7339, 0.8307], ["O", 0.4702, 0.6252, 0.6949], ["Zn", 0.6747, 0.0688, 0.7772], ["O", 0.6203, 0.6429, 0.741], ["O", 0.8125, 0.6562, 0.6416], ["O", 0.8455, 0.5729, 0.7542], ["Zn", 0.3652, 0.8704, 0.7756], ["Zn", 0.966, 0.3173, 0.6672], ["O", 0.1445, 0.4658, 0.6882], ["O", 0.8508, 0.4938, 0.912], ["Hf", 0.3536, 0.7231, 0.8816], ["O", 0.5048, 0.4924, 0.9612], ["O", 0.0287, 0.5326, 0.9606], ["Zn", 0.365, 0.9762, 0.7074], ["Hf", 0.801, 0.4908, 0.6667], ["Zn", 0.6522, 0.246, 0.7146], ["Hf", 0.9885, 0.1692, 0.935], ["Zn", 0.869, 0.4149, 0.7456], ["O", 0.1725, 0.3285, 0.9599], ["O", 0.8315, 0.1739, 0.8619], ["O", 0.505, 0.0508, 0.792], ["O", 0.667, 0.6021, 0.8567], ["O", 0.4053, 0.7033, 0.7656], ["O", 0.299, 0.0461, 0.8983], ["Zn", 0.4932, 0.1658, 0.6544], ["Hf", 0.8499, 0.8355, 0.9332], ["O", 0.8231, 0.1474, 0.6463], ["O", 0.4912, 0.0175, 0.9588], ["O", 0.0265, 0.0198, 0.8043], ["O", 0.4563, 0.9237, 0.7365], ["O", 0.5157, 0.3767, 0.9112], ["Zn", 0.3285, 0.0118, 0.938], ["Hf", 0.5471, 0.8036, 0.7312], ["O", 0.2793, 0.7847, 0.6917], ["O", 0.6899, 0.8494, 0.6395], ["O", 0.1415, 0.6386, 0.7435], ["O", 0.9953, 0.9716, 0.8598], ["Hf", 0.6823, 0.997, 0.8846], ["O", 0.6806, 0.8131, 0.9622], ["Zn", 0.3619, 0.9906, 0.8627], ["O", 0.368, 0.3188, 0.8625], ["Hf", 0.0457, 0.6814, 0.9318], ["O", 0.1887, 0.3276, 0.6406], ["O", 0.2714, 0.0579, 0.8387], ["O", 0.1967, 0.6623, 0.9109], ["Hf", 0.4801, 0.4575, 0.7197], ["O", 0.8434, 0.175, 0.9613], ["O", 0.3384, 0.3462, 0.6869], ["Hf", 0.0859, 0.6422, 0.831], ["Zn", 0.6849, 0.579, 0.7767], ["Zn", 0.1722, 0.5032, 0.9392], ["O", 0.847, 0.1, 0.7983], ["O", 0.8529, 0.8288, 0.6872], ["Hf", 0.5099, 0.2207, 0.7714], ["O", 0.5652, 0.394, 0.7901], ["O", 0.5432, 0.106, 0.6883], ["O", 0.0217, 0.3751, 0.7498], ["O", 0.1108, 0.2443, 0.8515], ["Hf", 0.5116, 0.674, 0.9398], ["Hf", 0.2267, 0.527, 0.7671], ["Hf", 0.2002, 0.1259, 0.8716], ["O", 0.8403, 0.9976, 0.9126], ["Hf", 0.1937, 0.161, 0.6686], ["O", 0.6482, 0.8865, 0.6927], ["Hf", 0.6569, 0.7085, 0.6696], ["Zn", 0.8712, 0.0068, 0.67], ["O", 0.3457, 0.6479, 0.9619], ["Zn", 0.2109, 0.1931, 0.7852], ["O", 0.6645, 0.5341, 0.6907], ["O", 0.8433, 0.6626, 0.9596], ["O", 0.7, 0.2379, 0.7553], ["O", 0.1637, 0.1914, 0.9125], ["O", 0.147, 0.8257, 0.6396]]}, "definitions": "The barrier for holes is the channel's valence edge less the insulator's, and that for electrons is the insulator's conduction edge less the channel's. By our own rule, the glass's valence edge passes over one filled level for every 20 anions, which in oxides usually puts it 0.2 to 0.7 eV under the highest, and with nitrogen can put it further. Its conduction edge passes over up to as many empty levels that are spread over fewer than ten atoms.", "run_times": ["r²SCAN and HSE06 on the channel's crystal (4 atoms): 11 s on 16 vCPUs (Intel Xeon).", "melt, quench and vibrations of the glass with PET-MAD, 6 runs (115 atoms): 2,592 to 3,859 s each on 4 vCPUs (AMD EPYC).", "r²SCAN relaxation of the glass in the DFT code, 6 runs (115 atoms): 152 to 586 s each on 16 vCPUs (AMD EPYC, Intel Xeon).", "levels of the glass in the DFT code, once with HSE06 and twice with dielectric-dependent PBE0, 6 runs (115 atoms): 566 to 1,072 s each on 16 vCPUs (AMD EPYC, Intel Xeon).", "melt and quench of the insulator on the channel with PET-MAD, 10 runs (297 atoms): 714 to 2,907 s each on 16 vCPUs (AMD EPYC, Intel Xeon).", "r²SCAN relaxation of the stack in the DFT code, 10 runs (387 atoms): 479 to 3,977 s each on 16 vCPUs (AMD EPYC, Intel Xeon)."]}